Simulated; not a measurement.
{"formula": "La4Co2Sn", "space_group": "Cc", "property": "Mössbauer parameters", "of": {"nucleus": "119Sn"}, "method": {"name": "r²SCAN", "program": "dft", "known_error": "In our tests its isomer shifts missed 27 measured ones by 0.12 mm/s on average, and its splittings were typically a quarter off, and too large for tin(II)."}, "notes": ["The parameters are for atoms at rest. Velocities are for the γ ray of 23.87 keV. The splitting has the sign of eQVzz, for the excited level's tabulated quadrupole moment Q of −132 mb (Stone, IAEA, INDC(NDS)-0833, 2021).", "The isomer shift is against CaSnO₃ or SnO₂, from the density at the nucleus by a straight line that is fitted to the measured shifts of 27 sites. How well it ranks similar crystals hasn't been tested.", "Spin–orbit coupling is left out, which can move the gradients at and beside Sn. In our tests it moved some heavy elements' by next to nothing, and Bi's in Bi₂Se₃ by over half.", "The remaining notes are on the crystal's structure and ground state.", "r²SCAN puts the magnetic metals Cr, Fe and Co too low in energy beside many of their compounds, so one that has been made can seem unstable, most of all where that element is among its competing phases."], "caution": "The crystal's structure or ground state is in some doubt; see the notes after the results.", "values": {"sites": {"Sn": {"isomer_shift_mm_per_s": 1.88, "quadrupole_splitting_mm_per_s": -0.53, "Vzz_1e21_V_per_m2": 6.26, "asymmetry": 0.35, "Vzz_axis": "at 82° to its shortest bond (to Co)"}}}, "structure": {"cell": {"a": 8.396, "b": 16.09, "c": 7.063, "beta": 127.2}, "sites": [["La", "4a", 0, 0.0239, 0], ["La", "4a", -0.0047, 0.4146, 0.6047], ["La", "4a", 0.3109, 0.2839, 0.2212], ["La", "4a", 0.4824, 0.2917, 0.8721], ["Co", "4a", 0.1119, 0.1725, 0.7812], ["Co", "4a", 0.244, 0.408, 0.4811], ["Sn", "4a", 0.3995, 0.1095, 0.5524]], "relaxed_in": "r²SCAN", "starting_structure": "a calculated one from the Alexandria database"}, "ground_state": {"method": "r²SCAN", "program": "dft", "energy_above_hull_meV_per_atom": 147, "magnetic_order": "none"}, "notes_on_the_results": {"notes": ["By Löwdin's projections, Sn's valence shell holds 1.39 s and 3.09 p electrons, of which the p orbital along the axis of Vzz holds 1.01 electrons, and the two across it 1.04 each on average. These counts move charge from anions to cations, so they compare only between sites with like neighbours, and to about 0.03 electron. In our tests an imbalance of under 0.2 electron followed the gradient poorly. In a few test crystals an s electron was worth about +3.6 mm/s of shift, and a p electron −0.4.", "The remaining notes are on the crystal's structure and ground state.", "The crystal's relaxation moved far from the starting structure."]}, "run_times": {"this_property": ["r²SCAN single point with electric field gradients, 2 runs (14 atoms): 57 s (245 k-points) and 2.5 min (480 k-points) on 16 vCPUs (Intel Xeon).", "r²SCAN single point (14 atoms, 245 k-points): 2.4 min on 16 vCPUs (Intel Xeon).", "Together these used 93 vCPU-minutes."]}}